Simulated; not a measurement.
{"formula": "ZnIn6Sn", "space_group": "C2/m", "property": "Bader charges", "method": {"name": "r²SCAN, with Bader's analysis of the density", "program": "our DFT code", "known_error": "In our tests on over 100 crystals, our DFT code's and VASP's mean charges of an element differed by 0.01 e in the median, and by about 0.3 e at most, in perchlorates, where our DFT code's match a calculation with all the electrons."}, "notes": ["A Bader charge is not an oxidation state: in a salt it's usually smaller, and in an alloy it also counts how the atoms share the space.", "Our own script averages the atoms' charges, and gives any maximum of the density on a bond between two like atoms of a non-metal or metalloid to those atoms.", "Electrons between the atoms, as in an electride, count as an atom's unless the density has a maximum there.", "The values leave out spin–orbit coupling.", "The remaining notes are on the crystal's structure and ground state.", "r²SCAN puts grey tin, the reference for Sn, about 0.1 eV per atom too far below white tin, the metal (against the real difference in Mehl et al., arXiv:2010.07168). So a metal's formation energy can be about 0.1 eV too high for each Sn atom, as our fit to measured intermetallics also finds, with a wide scatter. That changes its energy above the hull only where elemental Sn is a competing phase."], "values": {"mean_charges_e": {"Zn": -0.08, "In": 0.04, "Sn": -0.14}, "mean_basin_volumes_Å3": {"Zn": 19.9, "In": 25.7, "Sn": 29.9}}, "structure": {"cell": {"a": 7.216, "b": 10.721, "c": 6.095, "beta": 120.19}, "sites": [["Zn", "2a", 0, 0, 0], ["In", "4i", 0.4809, 0, 0.2352], ["In", "8j", 0.2328, 0.2384, 0.2441], ["Sn", "2c", 0, 0, 0.5]], "relaxed_in": "r²SCAN", "starting_structure": "a calculated one from the Alexandria database"}, "ground_state": {"method": "r²SCAN", "program": "our DFT code", "energy_above_hull_meV_per_atom": 92, "magnetic_order": "none"}, "run_times": {"this_property": ["Our DFT code, r²SCAN single point with Bader charges (8 atoms, 8×8×8 k-mesh): 14 s on 16 vCPUs (AMD EPYC)."]}}